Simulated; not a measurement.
{"formula": "Pb0.257Sn0.743Te", "space_group": "Fm-3m", "property": "random alloy", "of": {"alloy": "Pb1-xSnxTe", "x": 0.743}, "method": {"name": "r²SCAN+rVV10 on a special quasirandom cell of 70 atoms, at 0 K and without the entropy of mixing; the gap is HSE06's without spin–orbit coupling, self-consistent on one k-point, plus what a dense mesh adds in the end members, and with degenerate band edges averaged", "program": "The DFT code, and icet 4.0 for the arrangement", "known_error": "In our tests on 56 compounds of Tl, Pb or Bi, HSE06 without spin–orbit coupling missed the measured gap by 0.5 eV on average, and was usually too wide."}, "notes": ["The distances are means over each shared site's 6 nearest atoms."], "caution": "Some of these results are doubtful; see the notes after them.", "values": {"band_gap_eV": 0.58, "band_gap_with_spin_orbit_eV": null, "gap_type": "direct", "valence_top_at": "L", "conduction_bottom_at": "L", "bowing_at_this_x_eV": null, "end_members_gaps_in_this_structure_eV": {"PbTe": 1.15, "SnTe": 0.17}, "mixing_energy_meV_per_atom": 2.8, "interaction_parameter_eV_per_shared_site": 0.029, "formation_energy_eV_per_atom": -0.334, "density_g_per_cm3": 6.86, "volume_Å3_per_atom": 32.58, "volume_above_vegards_law_percent": 0.8, "mean_nearest_neighbour_distances_Å": {"Pb–Te": 3.23, "Sn–Te": 3.18}}, "structure": {"cell": {"a": 6.388}, "sites": [[{"Pb": 0.257, "Sn": 0.743}, "4a", 0, 0, 0], ["Te", "4b", 0.5, 0.5, 0.5]], "relaxed_in": "r²SCAN+rVV10", "starting_structure": "one between the relaxed PbTe and SnTe, both begun in the structure of PbTe, which is a measured one from the Crystallography Open Database"}, "ground_state": {"method": "r²SCAN+rVV10", "program": "dft", "energy_above_hull_meV_per_atom": 3}, "notes_on_the_results": {"notes": ["The gap lies 0.2 eV above the line between the end members', and may be too wide by about as much, since so small a cell lacks the larger clusters that would narrow it.", "The gap with spin–orbit coupling has no value, since the coupling may have inverted r²SCAN+rVV10's bands, whose gap is 0.46 eV without it. Taken as it stands, the coupling's change of −0.19 eV would give 0.39 eV.", "The bowing has no value, since SnTe's gap is so narrow that its bands may be inverted. Taken as they stand, the gaps would give −0.84 eV.", "The structure is the supercell's average, in PbTe's symmetry, and the atoms lie up to 0.15 Å from its sites. A learned potential took the relaxation's first steps, and DFT finished it.", "The formation energy is relative to grey Sn, fcc Pb and trigonal Te."]}, "run_times": {"this_property": ["r²SCAN+rVV10 single point, 4 runs (2 atoms): from 5 s (5×5×5 k-mesh, spin-polarised) to 10 s (8×8×8 k-mesh) on 4 vCPUs, summing to 29 s.", "r²SCAN+rVV10 relaxation (2 atoms, 5×5×5 k-mesh, 5 steps): 11 s on 4 vCPUs (Intel Xeon).", "r²SCAN+rVV10 single point with band energies, 2 runs (2 atoms, 5×5×5 k-mesh): 6 s (bands at 13 k-points) and 7 s (bands at 47 k-points) on 4 vCPUs (Intel Xeon).", "r²SCAN+rVV10+SOC single point with band energies, 2 runs (2 atoms, 5×5×5 k-mesh): 5 s (with a search for the band edges over many further k-points) and 10 s (bands at 9 k-points) on 4 vCPUs (Intel Xeon).", "The learned potential PET-MAD, first guess at the structure, which DFT may not use (2 atoms): 9 s on 4 vCPUs (AMD EPYC).", "r²SCAN+rVV10 single point, 3 runs (2 atoms): from 5 s (5×5×5 k-mesh, spin-polarised) to 10 s (280 k-points) on 4 vCPUs (Intel Xeon), summing to 20 s.", "r²SCAN+rVV10 relaxation (2 atoms, 7×7×7 k-mesh, 4 steps): 7 s on 4 vCPUs (Intel Xeon).", "r²SCAN+rVV10 relaxation (70 atoms, 2×2×2 k-mesh, 9 steps): 5.4 min on 16 vCPUs (Intel Xeon).", "r²SCAN+rVV10 single point with band energies, 5 runs (2 atoms): from 5 s (7×7×7 k-mesh, bands at 11 k-points) to 8 s (7×7×7 k-mesh, bands at 377 k-points) on 4 vCPUs (Intel Xeon), summing to 29 s.", "r²SCAN+rVV10 single point with band energies (70 atoms, 1 k-point, bands at 4 k-points): 32 s on 16 vCPUs (Intel Xeon).", "The learned potential PET-MAD, relaxations of the shaken end members, with the choice of their supercell (70 atoms): 39 s on 4 vCPUs (AMD EPYC).", "HSE06 single point with band energies, 4 runs (2 atoms, bands at 3 k-points): from 7 s (6×6×6 k-mesh) to 9 s (35 k-points) on 16 vCPUs (Intel Xeon), summing to 32 s.", "icet and the learned potential PET-MAD, search for a special quasirandom structure, and its relaxation to start DFT from (70 atoms): 33 s on 4 vCPUs (Intel Xeon).", "r²SCAN+rVV10+SOC single point with band energies, 2 runs (2 atoms, 35 k-points, bands at 3 k-points): 8 to 10 s each on 4 vCPUs (Intel Xeon).", "r²SCAN+rVV10+SOC single point with band energies (70 atoms, 1 k-point, bands at 1 k-point): 3.1 min on 16 vCPUs (Intel Xeon).", "HSE06 single point with unfolded bands (70 atoms, 1 k-point, bands at 1 k-point): 21 min on 32 vCPUs (Intel Xeon).", "Together these used 14 vCPU-hours.", "Of these, the runs added for a random alloy's supercell (methods run: r²SCAN+rVV10, a learned potential, HSE06, r²SCAN+rVV10+SOC) used 14 vCPU-hours.", "A calculation may also rest on runs that weren't added for it.", "Its runs, timed or not, include those on its pure end members."]}}